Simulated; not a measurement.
{"material": "NiGa₅ with Pt on 1 of 4 Ni sites and Al on 10 of 20 Ga sites", "family": "alloyed compounds of solder joints and wire bonds", "design": {"compound": "NiGa5", "pad_additive": "Pt", "pad_percent": 20, "solder_additive": "Al", "solder_percent": 50}, "formula": "Ni3PtGa10Al10", "started_from": "a structure of the plain compound from a list of calculated crystals, which a learned potential may have relaxed", "space_group_of_that_start": "I4/mcm", "method": "r²SCAN, at 0 K, with the cell and atoms relaxed and without spin–orbit coupling", "check_against_measurements": {"summary": "For plain compounds the change of volume passed its check against diffraction, where differences between two missed by 1.6 percentage points (root mean square, 106 crystals), or 2.1 for those of Fe and Co (19). So did an additive's effect on it in alloys without Fe or Co, missing by 0.8 in 10 series. The heat was compared with calorimetry on 52 crystals, and on 11 additions, whose effects it missed by 3.7 kJ for each mole of atoms, against a bar of 2.5, and the energy above rivals is unchecked.", "properties": {"change of volume": {"bar": "missed, with an error in an additive's effect of 1.01 percentage points in alloys with Fe or Co, the only ones that missed, against a bar of 1 and 1.7 for predicting no change", "least_change_taken_as_resolved": "2.2 percentage points"}, "heat of reaction": {"bar": "missed, with an error in a change of 11 kJ for each mole of atoms, against a bar of 8 and 27 for predicting no change", "least_change_taken_as_resolved": "11.1 kJ/mol of atoms"}}}, "warnings": "The compound is in the lowest of the ordered structures that were tried, which isn't always the one that is known, and it may form only when hot or under pressure. Most measured compounds of Cu, Ni, Fe and Co give out more heat than is calculated, so a positive heat needn't mean that one doesn't form. The rivals are the elements and a list of binary compounds, calculated in the same way, with no solid solutions or ternary compounds. Phonons aren't tested.", "volume_change_on_forming_from_the_solid_elements_percent": -4.55, "heat_of_formation_kJ_per_mole_of_atoms": -26.04, "energy_above_its_rivals_kJ_per_mole_of_atoms": 5.48, "rivals_lowest_mixture_by_shares_of_the_atoms": {"Ga": 0.417, "Ni2Al3": 0.113, "NiAl3": 0.319, "Pt8Al21": 0.151}, "largest_move_of_an_atom_on_relaxing_angstrom": 0.13, "largest_strain_of_the_cells_shape_percent": 1.0, "passes_the_test_of_stability": true, "test_of_stability": "On relaxing, no atom moves by over 0.6 Å and the cell's shape strains by at most 12%. The crystal also lies at most 5 kJ for each mole of atoms above its rivals, or, if the compound without additives already lies above its own rivals, at most 5 kJ more than that.", "volume_cubic_angstrom_per_atom": 15.823, "density_g_per_cm3": 5.852, "structure_before_relaxing": {"cell_angstrom": [[6.5245, 0.0, 0.0], [-0.4972, 6.5056, 0.0], [0.0, 0.0, 8.8685]], "symbols": ["Al", "Al", "Al", "Ga", "Al", "Ga", "Al", "Ga", "Al", "Ga", "Ni", "Ni", "Al", "Al", "Ga", "Ga", "Ga", "Ga", "Ga", "Al", "Ga", "Al", "Pt", "Ni"], "fractional_positions": [[0.5, 0.5, 0.0], [0.0, 0.0, 0.0], [0.75742, 0.04357, 0.75], [0.45643, 0.74258, 0.75], [0.10692, 0.39308, 0.90049], [0.10692, 0.39308, 0.59951], [0.74258, 0.45643, 0.75], [0.04357, 0.75742, 0.75], [0.39308, 0.10692, 0.59951], [0.39308, 0.10692, 0.90049], [0.25, 0.75, -0.0], [0.75, 0.25, -0.0], [0.0, 0.0, 0.5], [0.5, 0.5, 0.5], [0.25742, 0.54357, 0.25], [0.95643, 0.24258, 0.25], [0.60692, 0.89308, 0.40049], [0.60692, 0.89308, 0.09951], [0.24258, 0.95643, 0.25], [0.54357, 0.25742, 0.25], [0.89308, 0.60692, 0.09951], [0.89308, 0.60692, 0.40049], [0.75, 0.25, 0.5], [0.25, 0.75, 0.5]]}, "structure_after_relaxing": {"cell_angstrom": [[6.5737, -0.0472, 0.0111], [-0.5479, 6.5377, 0.0072], [0.0151, 0.0109, 8.8414]], "symbols": ["Al", "Al", "Al", "Ga", "Al", "Ga", "Al", "Ga", "Al", "Ga", "Ni", "Ni", "Al", "Al", "Ga", "Ga", "Ga", "Ga", "Ga", "Al", "Ga", "Al", "Pt", "Ni"], "fractional_positions": [[0.49726, 0.50334, 0.00125], [0.00212, 0.00293, 0.00123], [0.75093, 0.0436, 0.75943], [0.45231, 0.7349, 0.7521], [0.1012, 0.40462, 0.90541], [0.121, 0.38951, 0.60839], [0.746, 0.46116, 0.7533], [0.04182, 0.76628, 0.75115], [0.3918, 0.09185, 0.59976], [0.38537, 0.11449, 0.90205], [0.24563, 0.74934, 0.0008], [0.75126, 0.25557, -0.00308], [0.00552, -0.00371, 0.49921], [0.49052, 0.50522, 0.49733], [0.2618, 0.53916, 0.24688], [0.96548, 0.24681, 0.24134], [0.6104, 0.87701, 0.39385], [0.60348, 0.89552, 0.09076], [0.24164, 0.95328, 0.24942], [0.54951, 0.25031, 0.24432], [0.88686, 0.61548, 0.10156], [0.90468, 0.60455, 0.40193], [0.74625, 0.24946, 0.50287], [0.24718, 0.74932, 0.49875]]}, "additives_sites": "One ordered arrangement, the lowest that the learned potential PET-MAD found on relaxing candidates. It also gave the starting volume.", "run_times": ["search of arrangements with the learned potential PET-MAD (24 atoms): 164 s on 16 vCPUs (AMD EPYC).", "r²SCAN relaxation of the cell (24 atoms): 525 s on 16 vCPUs (AMD EPYC).", "r²SCAN relaxation of the cell (24 atoms): 311 s on 60 vCPUs (AMD EPYC).", "r²SCAN bands in the DFT code (24 atoms): 42 s on 60 vCPUs (AMD EPYC)."]}